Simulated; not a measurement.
{"formula": "La3PI3", "space_group": "I4_132", "property": "plasma frequency and Fermi velocity", "method": {"name": "r²SCAN+rVV10", "program": "The DFT code and BoltzTraP2 26.3.1", "known_error": "In our tests on 28 metals, its plasma frequencies missed the measured ones by 13% in the median and were mostly too high, most of all in the magnets Fe and FeSn, at 1.7 and 2.6 times the measured."}, "notes": ["BoltzTraP2 interpolated the bands from 72 irreducible k-points. The sums over the Fermi surface are at 300 K, without spin–orbit coupling. The plasma frequency is Drude's, unscreened. All electrons are taken to have one mean free path λ, which isn't calculated. Correlations that make electrons heavier are left out."], "values": {"plasma_frequency_eV": 1.69, "rms_fermi_velocity_1e5_m_per_s": 2.53, "resistivity_times_mean_free_path_1e-16_ohm_m2": 47.1}, "structure": {"cell": {"a": 12.458}, "sites": [["La", "24g", 0.125, 0.1078, 0.3578], ["P", "8a", 0.125, 0.125, 0.125], ["I", "24h", 0.125, 0.3863, 0.8637]], "relaxed_in": "r²SCAN+rVV10", "starting_structure": "a measured one from the Crystallography Open Database"}, "ground_state": {"method": "r²SCAN+rVV10", "program": "dft", "energy_above_hull_meV_per_atom": 0, "magnetic_order": "none"}, "notes_on_the_results": {"notes": ["On their own k-mesh, these sums have 0.59 states per eV and atom at the Fermi level."]}, "run_times": {"this_property": ["r²SCAN+rVV10 single point with band energies, 7 runs (28 atoms, 4×4×4 k-mesh): from 24 s (bands at 10 k-points) to 6.6 min (bands at 320 k-points) on 16 vCPUs (AMD EPYC), summing to 22 min.", "BoltzTraP2, band interpolation and Boltzmann transport, 4 runs (28 atoms, 8 bands): from 2 s (10 irreducible k-points) to 3 s (72 irreducible k-points) on 4 vCPUs (AMD EPYC), summing to 10 s.", "Together these used 5.9 vCPU-hours."]}}